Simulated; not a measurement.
{"formula": "La2S3", "space_group": "Pnma", "property": "effective masses", "method": {"name": "r²SCAN+rVV10 without spin–orbit coupling or phonons, as the bare bands' conductivity masses, averaged over each edge's carriers at 300 K", "program": "The DFT code and BoltzTraP2 26.3.1", "known_error": "In our tests against HSE06 with spin–orbit coupling, r²SCAN's mean masses were 8% off for the electrons of 12 semiconductors and 13% off for the holes of nine, which were mostly too light."}, "notes": ["A carrier's mass is the harmonic mean over directions.", "The distance to the next band is the least at one k-point, among the states within 0.1 eV of the edge.", "The remaining notes are on the crystal's structure and ground state.", "A crystal with this formula and space group has been made, but this one began from another, predicted structure, and needn't have the same arrangement of atoms.", "The gap in r²SCAN+rVV10 is typically 20 to 30% too narrow, by our tests."], "caution": "The crystal's structure or ground state is in some doubt; see the notes after the results.", "values": {"electron_mass_mₑ": 0.62, "electron_masses_by_direction_mₑ": {"along b": 0.51, "along c": 0.62, "along a": 0.78}, "electron_density_of_states_mass_mₑ": 0.62, "effective_density_of_conduction_states_at_300_K_per_cm3": 1.2e+19, "conduction_bottom_at": "Γ", "distance_to_the_next_conduction_band_eV": 0.61, "hole_mass_mₑ": 1.0, "hole_masses_by_direction_mₑ": {"along c": 0.61, "along a": 1.1, "along b": 2.2}, "hole_density_of_states_mass_mₑ": 1.1, "effective_density_of_valence_states_at_300_K_per_cm3": 2.8e+19, "valence_top_at": "Γ", "distance_to_the_next_valence_band_eV": 0.15}, "structure": {"cell": {"a": 11.174, "b": 4.121, "c": 10.866}, "sites": [["La", "4c", 0.0077, 0.25, 0.186], ["La", "4c", 0.1908, 0.25, 0.5071], ["S", "4c", 0.1207, 0.25, 0.9446], ["S", "4c", 0.2708, 0.25, 0.201], ["S", "4c", 0.4524, 0.25, 0.8735]], "relaxed_in": "r²SCAN+rVV10", "starting_structure": "a calculated one from the Alexandria database"}, "ground_state": {"method": "r²SCAN+rVV10", "program": "dft", "energy_above_hull_meV_per_atom": 6, "magnetic_order": "none"}, "notes_on_the_results": {"notes": ["The remaining notes are on the crystal's structure and ground state.", "The crystal lies 6 meV per atom above another structure of this formula, a measured one (COD 1527122) in space group Pnma too but with its atoms arranged differently."]}, "run_times": {"this_property": ["r²SCAN+rVV10 single point with band energies, 6 runs (20 atoms, 20 k-points): from 11 s (bands at 28 k-points) to 48 s (bands at 320 k-points) on 16 vCPUs (AMD EPYC), summing to 3.0 min.", "BoltzTraP2, band interpolation and Boltzmann transport (20 atoms, 6 bands, 427 irreducible k-points): 11 s on 4 vCPUs (AMD EPYC).", "Together these used 49 vCPU-minutes."]}}